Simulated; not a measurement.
{"formula": "Rb5AgAs2", "space_group": "P6_3/mmc", "property": "band gap", "method": {"name": "HSE06, without phonons or spin–orbit coupling, but for the values that name the coupling", "program": "dft", "known_error": "In our tests on 80 compounds of Cu or Ag, HSE06 missed the measured gap by 0.35 eV on average, and was usually too narrow."}, "values": {"band_gap_eV": 0.72, "gap_type": "indirect", "valence_top_at": "M", "conduction_bottom_at": "Γ", "least_direct_gap_eV": 0.93, "least_direct_gap_at": "Γ", "band_gap_with_spin_orbit_eV": 0.72}, "structure": {"cell": {"a": 5.965, "c": 19.767}, "sites": [["Rb", "2c", "1/3", "2/3", 0.25], ["Rb", "4e", 0, 0, 0.1462], ["Rb", "4f", "1/3", "2/3", 0.0501], ["Ag", "2d", "1/3", "2/3", 0.75], ["As", "4f", "1/3", "2/3", 0.6232]], "relaxed_in": "r²SCAN+rVV10", "starting_structure": "a calculated one, made by putting other elements into a structure from the Materials Project or the Crystallography Open Database and relaxing it with the learned potential PET-OMat"}, "ground_state": {"method": "r²SCAN+rVV10", "program": "dft", "energy_above_hull_meV_per_atom": 6, "band_gap_eV": 0.4, "magnetic_order": "none"}, "notes_on_the_results": {"notes": ["Spin–orbit coupling doesn't change the gap in r²SCAN on this structure, and so is taken not to change HSE06's.", "The remaining notes are on the crystal's structure and ground state.", "The crystal lies 6 meV per atom above another structure of this formula, one from Alexandria in space group R-3m."]}, "run_times": {"this_property": ["HSE06 single point with band energies (16 atoms, 50 k-points, bands at 4 k-points): 33 s on 32 vCPUs (Intel Xeon).", "r²SCAN single point, 2 runs (16 atoms): 16 s (32 k-points) and 26 s (98 k-points) on 4 vCPUs (Intel Xeon).", "r²SCAN single point with band energies, 2 runs (16 atoms, 54 k-points): 10 s (bands at 45 k-points) and 21 s (bands at 18 k-points) on 16 vCPUs (Intel Xeon).", "r²SCAN+SOC single point with band energies (16 atoms, 50 k-points, with a search for the band edges over many further k-points): 14 s on 16 vCPUs (Intel Xeon).", "Together these used 32 vCPU-minutes.", "Of these, the runs added for a study of the band edges with spin–orbit coupling (methods run: r²SCAN, r²SCAN+SOC) used 15 vCPU-minutes.", "A calculation may also rest on runs that weren't added for it."]}}